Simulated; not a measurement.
{"formula": "Cd2ZnO3", "space_group": "Imm2", "property": "point defect", "of": {"defect": "Al on Zn's site"}, "method": {"name": "HSE06 supercell at one k-point, with the atoms held where r²SCAN left them after a search in PBEsol, and corrected for its size", "program": "VASP 6.6.1, with our DFT code for the band gap and the permittivities, and pydefect 0.10.1 for the correction"}, "notes": ["A shallow level's depth isn't the hybrid's own, since the model takes its mass and permittivity from the study in r²SCAN.", "The remaining notes are on the crystal's structure and ground state.", "The gap of an oxide of Zn, Cd, In or tetravalent Sn in r²SCAN is often half the real one."], "caution": "Some of these results are doubtful; see the notes after them.", "structure": {"cell": {"a": 3.42, "b": 10.414, "c": 4.924}, "sites": [["Cd", "4d", 0, 0.3369, 0], ["Zn", "2a", 0, 0, 0.0044], ["O", "2b", 0, 0.5, 0.7157], ["O", "4d", 0, 0.1548, 0.7773]], "relaxed_in": "r²SCAN", "starting_structure": "a calculated one from the Alexandria database"}, "values": {"host_band_gap_eV": 1.26, "stable_charges": [1, 0], "further_charges_may_be_stable": true, "transition_levels": [{"charges": "+1/0", "above_valence_band_eV": 1.25, "below_conduction_band_eV": 0.01, "kind": "shallow donor"}]}, "ground_state": {"method": "r²SCAN", "program": "our DFT code", "energy_above_hull_meV_per_atom": 77, "magnetic_order": "none"}, "notes_on_the_results": {"notes": ["Charges from +1 to −1 were calculated, in a supercell of 54 atoms whose images lie 10.3 Å apart. There, at one mean-value k-point, away from Γ, VASP relaxed ten defect structures with PBEsol, and then, with r²SCAN, the best at each charge that the defect held. A relaxation stops, often at its first step in the second functional, once it is predicted to gain under 4 meV more in the first or 8 meV in the second, and that gain is counted. One that runs out of steps may have up to 50 meV left. The size correction (after Kumagai and Oba) uses a static permittivity of 11.1 to 11.8 by axis, from our DFT code's perturbation theory with r²SCAN. That functional gives this crystal a direct gap of only 0.23 eV, so the permittivity is a rough one, from a coarse k-mesh that avoids the points of high symmetry.", "VASP then ran HSE06 on two of the defect's structures and on the perfect cell, with the atoms held. Those are the states that were stable in r²SCAN or might become so, and the hybrid hasn't tested any other charge. The valence-band top is the perfect cell's highest level, moved by r²SCAN's step from its k-point to the true top, and the gap of 1.3 eV is HSE06's by our DFT code.", "As the Fermi level rises through the gap, the defect's charge goes from +1 to 0. (+1/0) is shallow: no deeper state of its electron was found, and a hydrogen-like model with a calculated band mass of 0.1 free-electron masses binds it by roughly 0.011 eV. No negative state was found to be stable in the gap.", "Counting from the valence-band top, the study from r²SCAN's energies, in the same gap, has (+1/0) shallow, about 0.011 eV from the conduction-band bottom by a hydrogen-like model.", "At a charge of +1, it has 4 O at 1.78 to 1.81 Å, where Zn had 4 O at 1.96 to 2.00 Å.", "In HSE06 some of the charge is in a band at a charge of 0, so that state is left out.", "At a charge of −1 the extra electrons spread widely from each of the search's usual starting structures that settled in PBEsol, whose conduction band lies too low. So four distorted starting structures were relaxed again at a k-point where that band lies 0.87 eV higher. None gave a settled structure with those electrons localised in the gap. A DX centre isn't ruled out.", "These further numbers aren't settled. A state at a charge of 0 isn't counted, since some of the charge is in a band. If it is counted, then by HSE06's own states, at +1 and 0, (+1/0) lies 0.73 eV inside the conduction band. The energy of so spread an electron depends on the cell. At its one k-point, the perfect crystal's lowest empty level lies 1.12 eV above the conduction-band bottom, and the electron gains up to 0.17 eV by exchange with itself.", "With so narrow a gap in r²SCAN the bands are far from parabolic, so the band mass is rough, and so is a shallow level's depth. Only the nearest neighbours are listed, so longer bonds may be left out."], "on_the_method": {"known_error": "Twenty donors' levels were 0.13 eV from measured ones on average, but the eight deeper than 0.1 eV were 0.3 off and the worst 1.2."}}, "run_times": {"this_property": ["Our DFT code, r²SCAN single point (6 atoms, 120 k-points): 5 s on 4 vCPUs (Intel Xeon 6975P-C).", "Our DFT code, HSE06 single point (6 atoms, 243 k-points): 35 s on 16 vCPUs (AMD EPYC).", "Our DFT code, r²SCAN single point with band energies (6 atoms, 243 k-points, bands at 4 k-points): 11 s on 4 vCPUs (Intel Xeon 6975P-C).", "Our DFT code, r²SCAN DFPT permittivity and Born charges with their ground state (6 atoms, 135 k-points): 6.2 min on 4 vCPUs (AMD EPYC 7R32).", "Our DFT code, r²SCAN DFPT Γ-point phonons with their ground state (6 atoms, 135 k-points): 12 min on 4 vCPUs (Intel Xeon 6975P-C).", "pydefect, finite-size charge corrections, 10 runs: 2 to 3 s each on 4 vCPUs, summing to 23 s.", "Its runs, timed or not, include those on the perfect crystal, and the semilocal search for the defect's structures."]}}